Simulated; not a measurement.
{"formula": "BaPaMoO6", "space_group": "P-31c", "property": "magnetic ordering temperature, exchange couplings and magnons", "method": {"name": "r²SCAN fit to collinear orders' energies, with a classical Monte Carlo", "program": "The DFT code and UppASD 6.0.2", "known_error": "On insulators in our tests, it came within a quarter of the measured ordering temperature for 8 of 17, and was mostly too high."}, "notes": ["These values belong to the calculated collinear order, which may well not be the real one, and another order would have others.", "The couplings are from the energies of collinear orders, with the relaxed crystal held. 10 runs were made, in cells of up to 36 atoms. The k-meshes have 40 to 75 points.", "The Curie–Weiss temperature is much rougher than an ordering temperature, and can have the wrong sign where couplings compete.", "A coupling's neighbours are the number of such pairs that an atom of its first site has, on average.", "With the same couplings, quantum spins S would have mean-field and Curie–Weiss temperatures (S + 1)/S times as large as these classical ones.", "The values leave out spin–orbit coupling.", "The remaining notes are on the crystal's structure and ground state.", "Few compounds of Pa have been made, so a missing competing phase is likelier than usual.", "r²SCAN can choose the wrong magnetic order, or give one to a crystal that really has none."], "caution": "The crystal's structure or ground state is in some doubt; see the notes after the results.", "structure": {"cell": {"a": 5.638, "c": 11.075}, "sites": [["Ba", "2b", 0, 0, 0], ["Pa", "2c", "1/3", "2/3", 0.25], ["Mo", "2d", "2/3", "1/3", 0.25], ["O", "12i", 0.0257, 0.3929, 0.6516]], "relaxed_in": "r²SCAN", "starting_structure": "a calculated one from the Alexandria database"}, "values": {"curie_temperature_K": 13, "mean_field_temperature_K": 18, "curie_weiss_temperature_K": 18, "model_keeps_the_order": true, "magnon_bandwidth_meV": 13, "spin_wave_stiffness_meV_Å2": 49, "exchange_stiffness_pJ_per_m": 0.13, "mean_spins_with_what_they_induce_μB": {"Mo": 1.0}, "chief_couplings": [{"pair": "Mo–Mo", "distance_Å": 5.64, "neighbours": 6, "J_meV": 0.65}, {"pair": "Mo–Mo", "distance_Å": 6.42, "neighbours": 6, "J_meV": 0.11}, {"pair": "Mo–Mo", "distance_Å": 8.55, "neighbours": 6, "J_meV": 0.03}]}, "ground_state": {"method": "r²SCAN", "program": "dft", "energy_above_hull_meV_per_atom": 131, "magnetic_order": "ferromagnetic", "kind_of_order_is_decided_in_this_method": false}, "notes_on_the_results": {"notes": ["They are fitted to E = −Σ J e·e over pairs of unit vectors, so a positive J favours parallel spins. There are 3 couplings, out to 8.5 Å, which take in those of longer bonds. The fit misses the energies by 0.00 meV per spin, where those energies span 3.0 meV per spin.", "All of one atom's couplings add up to: Mo +4.68 meV.", "In the model this order is stable against every small turn, so no spiral, canting or other order lies lower.", "The magnons are from linear spin-wave theory without anisotropy. Their stiffness is the geometric mean of three principal values that run from 25 to 69 meV Å².", "The remaining notes are on the crystal's structure and ground state.", "The magnetic order is undecided, since the lowest states are too close to rank with confidence.", "The gap depends on the order: in r²SCAN and on the same k-points, another state, with opposed spins and no net moment, has a gap that is 0.06 eV wider.", "Without a U, the gap in r²SCAN of a compound with moments on an open d shell can be several times too narrow."]}, "run_times": {"this_property": ["r²SCAN single point, 2 runs (18 atoms, 75 k-points, spin-polarised): 29 to 43 s each on 4 vCPUs (Intel Xeon).", "r²SCAN single point, 8 runs (36 atoms, spin-polarised): from 22 s (48 k-points) to 65 s (45 k-points) on 16 vCPUs, summing to 5.5 min.", "UppASD, classical Heisenberg Monte Carlo temperature scan with the model's ground state and spin waves (2 spins and 18 couplings per cell, supercells of some thousands of spins): 15 s on 16 vCPUs (AMD EPYC).", "Together these used 97 vCPU-minutes."]}}